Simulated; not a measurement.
{"formula": "BaPdIn", "space_group": "P2_13", "property": "orbital make-up of the electronic states", "method": {"name": "r²SCAN, with Löwdin's projections of the states", "program": "our DFT code", "known_error": "In our tests on 61 crystals, our DFT code and VASP agreed within 0.05 eV on a centre and 1 point on a share nine times in ten, but another choice of orbitals often changes a share by 10 to 60% of itself, and typically moves a centre by 0.1 eV, or by 0.3 for an early metal's d and 0.7 for a metal's p."}, "notes": ["Our DFT code projects the states on free atoms' orbitals, made orthogonal by Löwdin's method, and our own script averages over energy, so counts and shares are approximate.", "A shell's centre is the mean energy of the middle 80% of its filled states, over all its element's atoms, and its marks are the means around their 10% and 90% points. Its count includes its share of the bonds, so a formally empty shell has one too.", "Energies are from the Fermi level, and states are counted down to −12 eV, or −17 for Ba 5p, In 5s and In 5p. A shell may have gaps between its marks, so its centre is a mean and needn't be a level. Weight in a distant band can pull a mark far out, and the centre too.", "Densities of states are of both spins, and are converged to about 5%, except beside narrow peaks and in dips. Those at the Fermi level are averaged over about 0.1 eV, so beside a steep edge they take in its tail.", "The rest of the states lies in shells that aren't named, such as most elements' outer s, or in no orbital, as between the atoms. Most metals' empty p shells aren't projected on, so their neighbours' counts and shares take in part of that weight.", "The empty d shell of Ba is projected on for the shares, and not for the counts.", "The d shell of Ba is wide enough to take in part of the neighbours' states, so its weight at the Fermi level can be too high.", "These states are calculated without spin–orbit coupling, which would split Ba 5p and In 5p."], "caution": "The crystal's structure or ground state is in some doubt; see the notes after the results.", "structure": {"cell": {"a": 7.226}, "sites": [["Ba", "4a", 0.0808, 0.0808, 0.0808], ["Pd", "4a", 0.8219, 0.8219, 0.8219], ["In", "4a", 0.407, 0.407, 0.407]], "relaxed_in": "r²SCAN", "starting_structure": "a calculated one from the Alexandria database"}, "values": {"filled_shells": {"Ba 5p": {"electrons_per_atom": 6.0, "centre_eV": -14.08, "lower_mark_eV": -14.3, "upper_mark_eV": -14.0}, "Pd 4d": {"electrons_per_atom": 9.5, "centre_eV": -2.91, "lower_mark_eV": -3.5, "upper_mark_eV": -2.4}, "In 5s": {"electrons_per_atom": 1.5, "centre_eV": -5.34, "lower_mark_eV": -6.4, "upper_mark_eV": -1.4}, "In 5p": {"electrons_per_atom": 2.4, "centre_eV": -1.77, "lower_mark_eV": -4.4, "upper_mark_eV": -0.2}}, "states_at_the_fermi_level_per_eV_per_atom": 0.57, "mean_states_per_eV_per_atom_in_ranges_from_the_fermi_level": {"−1.5 to 0 eV": 0.44, "−0.3 to 0 eV": 0.59, "0 to 0.3 eV": 0.7, "0 to 1.5 eV": 0.6}, "shares_at_the_fermi_level_percent": {"In 5p": 45, "Ba 5d": 31, "Pd 4d": 10, "In 5s": 3, "the rest": 10}, "states_at_the_fermi_level_per_eV_per_atom_of_its_element": {"Ba 5d": 0.53, "Pd 4d": 0.17, "In 5s": 0.059, "In 5p": 0.77}}, "ground_state": {"method": "r²SCAN", "program": "our DFT code", "energy_above_hull_meV_per_atom": 21, "magnetic_order": "none"}, "notes_on_the_results": {"notes": ["Within 1.5 eV of the Fermi level the density of states, per eV and atom and averaged over about 0.1 eV, is highest (1.11) at +0.95 eV. It stays above half of that from +0.78 to +1.03 eV. Within 1.5 eV of the Fermi level it is lowest (0.090) at −1.35 eV.", "The remaining notes are on the crystal's structure and ground state.", "The crystal lies 21 meV per atom above another structure of this formula, one from Alexandria in space group C2/m."]}, "run_times": {"this_property": ["Our DFT code, r²SCAN single point with density of states, 2 runs (12 atoms, 5×5×5 k-mesh, 9×9×9 k-mesh for the density of states): 21 to 32 s each on 16 vCPUs (AMD EPYC).", "Of these, the runs added for the analysis of the shells (methods run: r²SCAN) used 8.5 vCPU-minutes.", "Of these, the runs added for the analysis of the Fermi level (methods run: r²SCAN) used 5.6 vCPU-minutes.", "A calculation may also rest on runs that weren't added for it."]}}